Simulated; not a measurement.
{"formula": "FeRhSe2", "space_group": "P-4m2", "property": "one free layer's structure and bands, and the energy to peel it off the crystal", "method": {"name": "r²SCAN+rVV10", "program": "dft", "known_error": "Layers with moments or a Hubbard U are all but untested against measurement, and in our tests of r²SCAN+rVV10 on others its exfoliation energies lay within the wide scatter of measurements for three crystals and 35% under the one measurement for a fourth, and of gapless layers only graphene has been compared, whose work function it put 0.3 eV too low."}, "notes": ["The layer is polar, so its work functions are for its lower face and then its upper one, by the heights in its structure.", "The layer's values leave out spin–orbit coupling.", "The free layer keeps the order of spins that it has within the crystal, and no other was tried.", "r²SCAN can give a metal moments that the real one lacks, so the layer's may be false, and so may the bands that it has with them.", "The crystal's spins or orbitals distort it. The bulk structure given here averages that out, but the layer keeps it, and its strain and contacts are counted from the distorted crystal.", "The shortest contact between the crystal's layers is Se–Se.", "The layer was relaxed with about 14 Å of vacuum between its images, keeping its symmetry, and wasn't tested for distortions or unstable vibrations. Its cell is converged to about 0.3% by its stress, with any steps made between relaxations in fixed cells.", "The space group and the ground state are the bulk crystal's, as are the sizes of the errors in the later notes, though their warnings about the method hold for the layer too.", "The remaining notes are on the crystal's structure and ground state.", "Without a U, r²SCAN+rVV10 can turn an insulating sulfide or selenide with moments into a metal, as r²SCAN did GaV₄S₈ in our tests, though most such metals had no gap in HSE06 either.", "r²SCAN+rVV10 can give a metal moments that are too large, or that the real one lacks, and can choose the wrong order."], "caution": "Some of these results are doubtful; see the notes after them.", "structure": {"free_layer": {"layer_group_in_its_standard_setting": "pmm2", "cell": {"a": 3.734, "b": 7.512, "gamma": 90.0}, "columns": ["element", "x", "y", "height_Å", "moment_within_its_sphere_μB"], "atoms": [["Fe", 0.0, 0.0, 0.061, -3.06], ["Fe", 0.0, 0.5, 0.061, 3.06], ["Rh", 0.5, 0.25, -0.012, 0.0], ["Rh", 0.5, 0.75, -0.012, 0.0], ["Se", 0.5, 0.0, -1.583, 0.02], ["Se", 0.5, 0.5, -1.583, -0.02], ["Se", 0.0, 0.25, 1.583, 0.0], ["Se", 0.0, 0.75, 1.583, 0.0]], "relaxed_in": "r²SCAN+rVV10"}, "bulk_crystal": {"cell": {"a": 3.754, "c": 5.677}, "sites": [["Fe", "1a", 0, 0, 0], ["Rh", "1b", 0.5, 0.5, 0], ["Se", "2g", 0, 0.5, 0.2775]], "relaxed_in": "r²SCAN+rVV10", "starting_structure": "a calculated one from the Alexandria database"}}, "values": {"exfoliation_energy_meV_per_Å2": 27.0, "exfoliation_energy_meV_per_atom": 95, "layer_band_gap_eV": 0.0, "layer_states_at_fermi_level_per_eV_per_atom": 0.27, "layer_work_function_eV": [5.0, 4.77], "layer_step_in_vacuum_level_eV": 0.22, "layer_magnetic_order": "antiferromagnetic", "layer_thickness_between_outermost_nuclei_Å": 3.17, "layer_strain_when_freed_percent": -0.2, "layer_spacing_in_the_crystal_Å": 5.68, "shortest_contact_between_layers_Å": 3.66}, "ground_state": {"method": "r²SCAN+rVV10", "program": "dft", "energy_above_hull_meV_per_atom": 142, "magnetic_order": "antiferromagnetic"}, "notes_on_the_results": {"notes": ["The cell given is the layer's magnetic one, with 2 times the area of its chemical cell.", "Another pattern of opposed spins may be lower in the crystal.", "The remaining notes are on the crystal's structure and ground state.", "In its magnetic order, a distortion strains the crystal by up to 0.3% and shifts atoms by up to 0.05 Å, which is averaged out in the structure that is given."]}, "run_times": {"this_property": ["r²SCAN+rVV10 single point, 5 runs (8 atoms, spin-polarised): from 19 s (120 k-points, cell with vacuum) to 2.0 min (1,440 k-points) on 16 vCPUs (AMD EPYC), summing to 4.7 min.", "r²SCAN+rVV10 relaxation in a fixed cell, 4 runs (8 atoms, 120 k-points, spin-polarised, cell with vacuum): from 29 s (5 steps) to 37 s (6 steps) on 16 vCPUs, summing to 2.2 min.", "r²SCAN+rVV10 single point with band energies (8 atoms, 120 k-points, bands at 126 k-points, spin-polarised, cell with vacuum): 37 s on 16 vCPUs (AMD EPYC).", "Together these used 2.0 vCPU-hours."]}}